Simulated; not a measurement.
{"formula": "InSbS", "space_group": "C2/m", "property": "Seebeck coefficient against doping and temperature", "of": {"carriers": "holes"}, "method": {"name": "Boltzmann equation at a constant relaxation time, on HSE06's bands with spin–orbit coupling, as our own script fitted them to its levels and r²SCAN's", "program": "The DFT code and BoltzTraP2 26.3.1"}, "notes": ["BoltzTraP2 interpolated the bands from 402 k-points that symmetry leaves distinct, and misses further points near the edges by about 1 meV.", "Each mass is that of one parabolic band with as many holes and the same conductivity or Seebeck coefficient.", "The values without an axis are for grains of all orientations side by side. In so low a symmetry the axes are the conductivity's principal ones, which are found anew at each doping and temperature.", "While one sign of carrier conducts, the coefficient depends on how the relaxation time changes with energy, and not on its length. The second set of values has scattering in proportion to the density of states, which in doped crystals missed measurements by more, nearly always falling short, and sometimes had the wrong sign.", "The highest power factor is sought among the dopings of 10¹⁷ to 10²¹ per cm³ that give the coefficient the carriers' own sign, and leave the Fermi level within 0.5 eV of the gap.", "Doping only moves the Fermi level in the static crystal's bands, which is crude at 10²¹ per cm³. Phonon drag and polarons are left out, and whether the crystal can be so doped or so heated isn't calculated.", "The remaining notes are on the crystal's structure and ground state.", "Without spin–orbit coupling, a narrow gap in r²SCAN+rVV10 of a compound of Sb, Te, Hg or Tl can be too wide as well as too narrow."], "caution": "Some of these results are doubtful; see the notes after them.", "values": {"net_doping_per_cm3": [1e+18, 1e+19, 1e+20, 1e+21], "seebeck_coefficient_microvolt_per_K": {"300 K": [470, 276, 110, 32], "600 K": [564, 367, 181, 59], "900 K": [620, 422, 231, 86]}, "seebeck_coefficient_with_scattering_by_density_of_states_microvolt_per_K": {"300 K": [415, 224, 74, -8], "600 K": [510, 313, 134, 3], "900 K": [559, 364, 175, 21]}, "seebeck_coefficient_by_axis_microvolt_per_K": {"best conducting": {"300 K": [468, 274, 105, 22], "600 K": [556, 359, 172, 42], "900 K": [606, 408, 216, 62]}, "second": {"300 K": [457, 264, 134, 66], "600 K": [595, 397, 205, 111], "900 K": [638, 441, 245, 150]}, "third": {"300 K": [503, 308, 110, 25], "600 K": [574, 378, 202, 46], "900 K": [662, 467, 282, 67]}}, "conductivity_over_relaxation_time_1e18_per_ohm_m_s": {"300 K": [0.048, 0.47, 4.4, 32], "600 K": [0.043, 0.43, 4.1, 31], "900 K": [0.039, 0.39, 3.8, 29]}, "conductivity_over_relaxation_time_by_axis_1e18_per_ohm_m_s": {"best conducting": {"300 K": [0.11, 1.1, 9.6, 57], "600 K": [0.093, 0.93, 8.7, 53], "900 K": [0.081, 0.81, 7.6, 49]}, "second": {"300 K": [0.02, 0.19, 1.8, 21], "600 K": [0.018, 0.19, 2.0, 22], "900 K": [0.019, 0.19, 1.9, 23]}, "third": {"300 K": [0.016, 0.16, 1.6, 19], "600 K": [0.017, 0.17, 1.7, 17], "900 K": [0.018, 0.18, 1.8, 16]}}, "undoped_seebeck_coefficient_microvolt_per_K": {"900 K": -396}, "undoped_seebeck_coefficient_with_scattering_by_density_of_states_microvolt_per_K": {"900 K": -679}, "undoped_seebeck_coefficient_by_axis_microvolt_per_K": {"best conducting": {"900 K": -136}, "second": {"900 K": -437}, "third": {"900 K": -658}}, "undoped_conductivity_over_relaxation_time_1e18_per_ohm_m_s": {"900 K": 0.0016}, "undoped_conductivity_over_relaxation_time_by_axis_1e18_per_ohm_m_s": {"best conducting": {"900 K": 0.0017}, "second": {"900 K": 0.0015}, "third": {"900 K": 0.0015}}, "undoped_carriers_of_each_sign_per_cm3": {"900 K": 1.1e+16}, "fermi_level_below_the_valence_band_top_eV": {"300 K": [-0.08, -0.01, 0.08, 0.36], "600 K": [-0.21, -0.09, 0.05, 0.34], "900 K": [-0.37, -0.19, 0.01, 0.32]}, "conductivity_mass_in_electron_masses": {"300 K": [0.59, 0.6, 0.65, 0.88], "600 K": [0.65, 0.66, 0.69, 0.91], "900 K": [0.72, 0.72, 0.74, 0.96]}, "seebeck_mass_in_electron_masses": {"300 K": [0.84, 0.84, 0.87, 1.1], "600 K": [0.86, 0.87, 0.88, 1.0], "900 K": [0.89, 0.89, 0.9, 1.0]}, "highest_power_factor_over_relaxation_time_1e10_W_per_m_K2_s": {"300 K": 5.4, "600 K": 14, "900 K": 24}, "doping_at_that_power_factor_per_cm3": {"300 K": 7e+19, "600 K": 2e+20, "900 K": 3e+20}, "seebeck_coefficient_at_that_power_factor_microvolt_per_K": {"300 K": 136, "600 K": 143, "900 K": 143}, "gap_of_these_bands_eV": 1.34}, "structure": {"cell": {"a": 12.235, "b": 3.984, "c": 7.87, "beta": 112.81}, "sites": [["In", "4i", 0.176, 0, 0.1063], ["Sb", "4i", 0.1584, 0, 0.448], ["S", "4i", 0.3891, 0, 0.1122]], "relaxed_in": "r²SCAN+rVV10", "starting_structure": "a calculated one from the Alexandria database"}, "ground_state": {"method": "r²SCAN+rVV10", "program": "dft", "energy_above_hull_meV_per_atom": 57, "magnetic_order": "none"}, "notes_on_the_results": {"notes": ["The bands are r²SCAN's, corrected by a fit to HSE06's own levels at 54 k-points. Near the edges the fit misses a point that is left out of it by about 3 meV, on average.", "The bands have a gap of 1.34 eV, against a gap of 1.12 eV in r²SCAN with spin–orbit coupling.", "Within 0.3 eV of their top, the valence bands have maxima at the zone-boundary point k = (1, 0, −0.5) (one valley). Here k is in the reciprocal axes of the conventional cell. Valleys with a barrier of under 15 meV between them count as one.", "The undoped values hang on the gap, and the coefficient above all on the assumption that electrons and holes have the same relaxation time. At 900 K they hold only for a perfect crystal, since a real one's defects can outnumber so few carriers. At 300 and 600 K the gap is too wide for the sums to give them.", "The remaining notes are on the crystal's structure and ground state.", "The crystal lies 57 meV per atom above another structure of this formula, one from our own calculations in space group Pnma."], "on_the_method": {"known_error": "In our only tests with gaps over 1 eV in r²SCAN, on three oxides and TiCoSb, whose gaps reach 2.2 eV, it fell short of all 14 measured coefficients, typically by a third."}}, "run_times": {"this_property": ["r²SCAN single point, 2 runs (6 atoms): 3 s (60 k-points) and 10 s (240 k-points) on 4 vCPUs.", "r²SCAN single point with band energies (6 atoms, 60 k-points, bands at 114 k-points): 4 s on 16 vCPUs (AMD EPYC).", "r²SCAN single point with band energies, 3 runs (6 atoms, 60 k-points): from 3 s (bands at 11 k-points) to 5 s (bands at 22 k-points) on 4 vCPUs, summing to 12 s.", "r²SCAN+SOC single point with band energies, 5 runs (6 atoms, 60 k-points): from 5 s (bands at 13 k-points) to 15 s (bands at 155 k-points) on 16 vCPUs, summing to 50 s.", "r²SCAN+SOC single point with band energies, 3 runs (6 atoms, 60 k-points): from 9 s (bands at 10 k-points) to 14 s (bands at 9 k-points) on 4 vCPUs (Intel Xeon), summing to 37 s.", "Gaussian-process model of a hybrid's correction to the bands, 3 runs: 1 s each on 4 vCPUs (AMD EPYC), summing to 3 s.", "HSE06+SOC single point with band energies, 2 runs (6 atoms, 36 k-points, light settings): 56 s (bands at 18 k-points) and 97 s (bands at 23 k-points) on 16 vCPUs.", "BoltzTraP2, band interpolation and Boltzmann transport (6 atoms, 6 bands, 402 irreducible k-points): 25 s on 4 vCPUs (AMD EPYC).", "BoltzTraP2, band interpolation and search for valleys (6 atoms, 6 bands, 402 irreducible k-points): 19 s on 4 vCPUs (AMD EPYC).", "Together these used 62 vCPU-minutes."]}}